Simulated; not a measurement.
{"formula": "HoRh", "space_group": "Pm-3m", "property": "optical response and colour of a metal", "method": {"name": "r²SCAN", "program": "our DFT code", "known_error": "In our tests on 21 metals, its reflectance near 633 nm missed the measured one by 4 percentage points in the median, but by 19 to 28 in copper, TiN and AuAl₂, and in an earlier test by 38 in VN."}, "notes": ["The spectrum is that of independent particles, without local fields or spin–orbit coupling. The free electrons' damping isn't calculated, but taken as 0.1 eV. The transitions between bands are smeared by 0.1 eV, and their lifetimes, which would smooth peaks and dips, are left out.", "A reflectance is a flat surface's at normal incidence, and the colour is that of its mirror reflection in daylight. They and ε are means over polarisations. The film is free-standing and has that mean ε, and the sunlight is AM1.5G. The sphere is far smaller than the wavelength, and a value for a range is a mean over photon energy.", "The lowest plasmon is taken as the first energy at which ε₁ rises through zero with an ε₂ under 2, or under 5 if that zero is sharp. The strongest peak of energy loss can lie far higher. Over 8 eV ε₁ often grazes zero, so the plasmon can be many eV wide, and another zero could have counted. Its energy hasn't been tested against measurement."], "values": {"unscreened_plasma_energy_of_free_electrons_eV": 4.76, "lowest_plasmon_eV": 11.2, "interband_onset_eV": null, "reflectance_percent": {"450 nm": 33, "550 nm": 43, "633 nm": 57, "650 nm": 59}, "permittivity_at_633_nm": {"ε1": -5.6, "ε2": 9.5}, "interband_ε2": {"0.5 eV": 79, "0.75 eV": 42, "1 eV": 34, "1.25 eV": 21, "1.5 eV": 15, "2 eV": 8.9, "3 eV": 8.1, "5 eV": 11}, "plasmonic_quality_−ε1/ε2_at_633_nm": 0.59, "colour_CIELAB": {"L*": 73, "a*": 8, "b*": 14, "C*": 16}, "sunlight_absorbed_by_an_opaque_piece_percent": 40, "daylight_through_a_10_nm_film_percent": 46, "absorption_of_a_small_sphere_in_water_um2_per_um3": {"400 to 700 nm": 24, "700 to 1350 nm": 5.8}, "mean_interband_ε2_from_800_to_2500_nm": 34}, "structure": {"cell": {"a": 3.381}, "sites": [["Ho", "1a", 0, 0, 0], ["Rh", "1b", 0.5, 0.5, 0.5]], "relaxed_in": "r²SCAN", "starting_structure": "a measured one from the Crystallography Open Database"}, "ground_state": {"method": "r²SCAN", "program": "our DFT code", "energy_above_hull_meV_per_atom": 0, "magnetic_order_without_4f_moments": "none"}, "notes_on_the_results": {"notes": ["Our DFT code found the electrons' ground state again for the spectrum, with its own PAW datasets, at the structure that an earlier build had relaxed. The spectrum's ε₁ includes, at each photon energy, the part from the empty bands above those that are summed, and from the atoms' cores where their datasets allow that.", "The mean ε₁ first rises through zero at 2.41 eV, but with an ε₂ of 7.2 that is too damped to count as a plasmon. The lowest zero that is sharp, or has little loss, is the plasmon at 11.20 eV.", "Up to 8 eV, the mean ε₂ of the transitions between bands has local peaks of 12 at 4.5 eV and 8.9 at 6.0 eV. It is already over 1 at 0.3 eV, the lowest energy that is looked at, so no onset is given. A clear window, in which it stays under 1 just above the plasmon, is looked for only where the plasmon lies under 5 eV.", "Between 0.5 and 5 eV, a small sphere of it in water absorbs with its most prominent peak at 2.34 eV, where its cross-section for each volume is 29 μm² per μm³ and ε is −0.80 + 7.5i. By 5 eV that cross-section has risen further, to 46. The sphere's plasmon needs ε₁ near −3.5 and a small ε₂.", "The 4f electrons of Ho are held in the core, so their absorption is missing.", "ε₁ only grazes zero at the plasmon of 11.20 eV, so a small change in ε₁ would remove that crossing. At energies just above the plasmon it stays under 0.05, and it turns negative again at 11.29 eV. Its widest positive stretch after that is from 11.93 eV to 18.23 eV.", "The remaining notes are on the crystal's structure and ground state.", "Ho is calculated as trivalent, with its 4f electrons held in the core, so their moment and levels are left out. For the structure and ground state, its PAW file is pslibrary's, regenerated with an added f projector that was set by agreement with VASP.", "In r²SCAN the crystal came out without moments, but a metal with much Ho can have a lower state with weak 5d moments, as the element has. Its formation energy, and any height above the hull, would then be slightly too high."]}, "run_times": {"this_property": ["Our DFT code, r²SCAN single point with independent-particle optics (2 atoms, 1,458 k-points, 25 empty bands, k·p interpolation between the k-points): 19 s on 16 vCPUs (Intel Xeon)."]}}